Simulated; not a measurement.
{"material": "amorphous B₀.₆Hf₀.₄O₁.₇ on 4H-SiC", "family": "amorphous insulators on GaN and silicon carbide", "design": {"channel": "4H-SiC", "host": "B", "guest": "Hf", "share": 0.4, "nitrogen": 0}, "what": "one periodic stack of amorphous B₀.₆Hf₀.₄O₁.₇ and 4H-SiC(0001), with two interfaces", "formula": "Hf16B24C120H24O80Si120", "method": "Quenched from the melt with the learned potential PET-MAD, and partly relaxed in r²SCAN with the channel's inner planes held. The barriers use this stack's line-up, HSE06 edges for the channel, and dielectric-dependent PBE0 edges for the vibrating glass. The channel is two mirrored halves, whose backs are capped with hydrogen and face each other across a gap.", "check_against_measurements": {"summary": "Barriers for holes were compared with 18 photoemission values from three groups, mostly of simple oxides on GaN. A change of insulator within one group's values was 0.63 eV off, against 1.03 eV for predicting no change, but among the metal oxides alone it was hardly better than predicting no change. Barriers for electrons failed the same check (1.6 eV off, no better than no change), and oxynitrides, the interface's own dipole and the other properties are unchecked.", "properties": {"barrier for holes": {"bar": "missed, with an error in a change of 0.63 eV, where 0.5 was allowed and predicting no change gives 1.03", "least_change_taken_as_resolved": "0.65 eV"}}, "failed": {"barrier for electrons": "an error in a change of 1.63 eV, against a bar of 0.50 and 1.60 for predicting no change"}}, "known_limit": "Against 12 measured cases on GaN and SiC, ten of this method's conduction edges were within about 0.8 eV, as often high as low. MgO's was about 3 eV too low, and that of an oxide of Al and Ti 1.5 eV too high. So a change in the barrier for electrons between insulators was no better than predicting none.", "caveats": ["By our own rule, a cell is partly crystallised if its cations' strongest Bragg peak is over half a perfect crystal's. Glassy ones have 0.15 to 0.4 of it, and some lie between.", "The hybrid's gaps of these glasses can miss those of real films by about 2 eV either way. Silica's is 9.9 eV against a measured 8.9 (Afanas'ev and Stesmans, 2000), and MgO's barriers on GaN are 2.3 eV for holes and 0.1 for electrons, against a measured 1.2 and 2.8 (Supardan and colleagues, 2019)."], "quench_ps": 13.8, "partly_crystallised": false, "strongest_bragg_peak_of_the_cations": 0.202, "barriers_ev": {"electrons": 1.535, "holes": 3.214}, "r2scan_gap_at_one_k_point_ev": 2.457, "largest_force_left_ev_angstrom": 0.092, "structure_from_learned_potential": {"lattice_angstrom": [[9.228, 5.328, 0.0], [-9.228, 5.328, 0.0], [0.0, 0.0, 45.582]], "sites_fractional": [["Si", 0.9986, 0.5008, 0.5999], ["Si", 0.1648, 0.8337, 0.6], ["Si", 0.0004, 0.0044, 0.6005], ["Si", 0.1628, 0.3345, 0.6003], ["Si", 0.3248, 0.6718, 0.6026], ["Si", 0.3309, 0.1714, 0.6015], ["Si", 0.4895, 0.4994, 0.6036], ["Si", 0.666, 0.8393, 0.6027], ["Si", 0.4983, 0.0074, 0.6023], ["Si", 0.6644, 0.336, 0.602], ["Si", 0.8314, 0.6675, 0.6016], ["Si", 0.8305, 0.1714, 0.6021], ["C", 0.163, 0.6679, 0.5861], ["C", 0.3316, 0.0035, 0.5878], ["C", 0.1658, 0.1691, 0.5867], ["C", 0.3288, 0.506, 0.588], ["C", 0.4972, 0.8371, 0.5894], ["C", 0.4985, 0.3375, 0.5879], ["C", 0.6629, 0.6686, 0.5896], ["C", 0.8316, 0.0041, 0.5879], ["C", 0.6647, 0.1697, 0.5875], ["C", 0.8308, 0.502, 0.5877], ["C", 0.9974, 0.8343, 0.5876], ["C", 0.9959, 0.3329, 0.5868], ["Si", 0.1663, 0.6665, 0.5455], ["Si", 0.3335, 0.001, 0.5462], ["Si", 0.1668, 0.1671, 0.5458], ["Si", 0.3328, 0.5016, 0.5465], ["Si", 0.4995, 0.8339, 0.5469], ["Si", 0.4998, 0.3342, 0.5465], ["Si", 0.6656, 0.6668, 0.547], ["Si", 0.8328, 0.001, 0.5463], ["Si", 0.6663, 0.1671, 0.5462], ["Si", 0.8325, 0.5003, 0.5461], ["Si", 0.9993, 0.8331, 0.546], ["Si", 0.999, 0.3327, 0.5458], ["C", 0.1667, 0.5, 0.5323], ["C", 0.3333, 0.8333, 0.5323], ["C", 0.1667, 1.0, 0.5323], ["C", 0.3333, 0.3333, 0.5323], ["C", 0.5, 0.6667, 0.5323], ["C", 0.5, 0.1667, 0.5323], ["C", 0.6667, 0.5, 0.5323], ["C", 0.8333, 0.8333, 0.5323], ["C", 0.6667, 1.0, 0.5323], ["C", 0.8333, 0.3333, 0.5323], ["C", 0.0, 0.6667, 0.5323], ["C", 0.0, 0.1667, 0.5323], ["Si", 0.1667, 0.5, 0.4907], ["Si", 0.3333, 0.8333, 0.4907], ["Si", 0.1667, 1.0, 0.4907], ["Si", 0.3333, 0.3333, 0.4907], ["Si", 0.5, 0.6667, 0.4907], ["Si", 0.5, 0.1667, 0.4907], ["Si", 0.6667, 0.5, 0.4907], ["Si", 0.8333, 0.8333, 0.4907], ["Si", 0.6667, 1.0, 0.4907], ["Si", 0.8333, 0.3333, 0.4907], ["Si", 0.0, 0.6667, 0.4907], ["Si", 0.0, 0.1667, 0.4907], ["C", 0.1667, 0.6667, 0.4769], ["C", 0.3333, 0.0, 0.4769], ["C", 0.1667, 0.1667, 0.4769], ["C", 0.3333, 0.5, 0.4769], ["C", 0.5, 0.8333, 0.4769], ["C", 0.5, 0.3333, 0.4769], ["C", 0.6667, 0.6667, 0.4769], ["C", 0.8333, 0.0, 0.4769], ["C", 0.6667, 0.1667, 0.4769], ["C", 0.8333, 0.5, 0.4769], ["C", 0.0, 0.8333, 0.4769], ["C", 0.0, 0.3333, 0.4769], ["Si", 0.1667, 0.6667, 0.4355], ["Si", 0.3333, 0.0, 0.4355], ["Si", 0.1667, 0.1667, 0.4355], ["Si", 0.3333, 0.5, 0.4355], ["Si", 0.5, 0.8333, 0.4355], ["Si", 0.5, 0.3333, 0.4355], ["Si", 0.6667, 0.6667, 0.4355], ["Si", 0.8333, 0.0, 0.4355], ["Si", 0.6667, 0.1667, 0.4355], ["Si", 0.8333, 0.5, 0.4355], ["Si", 0.0, 0.8333, 0.4355], ["Si", 0.0, 0.3333, 0.4355], ["C", 1.0, 0.5, 0.4218], ["C", 0.1667, 0.8333, 0.4218], ["C", 0.0, 0.0, 0.4218], ["C", 0.1667, 0.3333, 0.4218], ["C", 0.3333, 0.6667, 0.4218], ["C", 0.3333, 0.1667, 0.4218], ["C", 0.5, 0.5, 0.4218], ["C", 0.6667, 0.8333, 0.4218], ["C", 0.5, 1.0, 0.4218], ["C", 0.6667, 0.3333, 0.4218], ["C", 0.8333, 0.6667, 0.4218], ["C", 0.8333, 0.1667, 0.4218], ["Si", 1.0, 0.5, 0.3803], ["Si", 0.1667, 0.8333, 0.3803], ["Si", 0.0, 0.0, 0.3803], ["Si", 0.1667, 0.3333, 0.3803], ["Si", 0.3333, 0.6667, 0.3803], ["Si", 0.3333, 0.1667, 0.3803], ["Si", 0.5, 0.5, 0.3803], ["Si", 0.6667, 0.8333, 0.3803], ["Si", 0.5, 1.0, 0.3803], ["Si", 0.6667, 0.3333, 0.3803], ["Si", 0.8333, 0.6667, 0.3803], ["Si", 0.8333, 0.1667, 0.3803], ["C", 0.1667, 0.6667, 0.3664], ["C", 0.3333, 0.0, 0.3664], ["C", 0.1667, 0.1667, 0.3664], ["C", 0.3333, 0.5, 0.3664], ["C", 0.5, 0.8333, 0.3664], ["C", 0.5, 0.3333, 0.3664], ["C", 0.6667, 0.6667, 0.3664], ["C", 0.8333, 0.0, 0.3664], ["C", 0.6667, 0.1667, 0.3664], ["C", 0.8333, 0.5, 0.3664], ["C", 0.0, 0.8333, 0.3664], ["C", 0.0, 0.3333, 0.3664], ["H", 0.1667, 0.6667, 0.3429], ["H", 0.3333, 0.0, 0.3429], ["H", 0.1667, 0.1667, 0.3429], ["H", 0.3333, 0.5, 0.3429], ["H", 0.5, 0.8333, 0.3429], ["H", 0.5, 0.3333, 0.3429], ["H", 0.6667, 0.6667, 0.3429], ["H", 0.8333, 0.0, 0.3429], ["H", 0.6667, 0.1667, 0.3429], ["H", 0.8333, 0.5, 0.3429], ["H", 0.0, 0.8333, 0.3429], ["H", 0.0, 0.3333, 0.3429], ["Si", 0.0039, 0.5036, 0.0007], ["Si", 0.1676, 0.8265, 0.0001], ["Si", 0.998, 0.0042, 0.999], ["Si", 0.1696, 0.3343, 0.0012], ["Si", 0.3346, 0.6637, 0.0018], ["Si", 0.3285, 0.1592, 0.0003], ["Si", 0.4971, 0.4963, 0.0001], ["Si", 0.6621, 0.8363, 0.9992], ["Si", 0.5009, 0.996, 0.0003], ["Si", 0.6645, 0.3316, 0.9991], ["Si", 0.8312, 0.6639, 0.0003], ["Si", 0.8385, 0.166, 0.9992], ["C", 0.1685, 0.6651, 0.0154], ["C", 0.3335, 0.9953, 0.0136], ["C", 0.1653, 0.1649, 0.0142], ["C", 0.3347, 0.4987, 0.0154], ["C", 0.4989, 0.8318, 0.0149], ["C", 0.4978, 0.3294, 0.0133], ["C", 0.6652, 0.6678, 0.0124], ["C", 0.831, 0.9979, 0.0139], ["C", 0.6691, 0.1663, 0.0122], ["C", 0.8325, 0.4982, 0.0135], ["C", 0.0007, 0.8344, 0.0117], ["C", 0.0007, 0.3342, 0.0135], ["Si", 0.1672, 0.6665, 0.0559], ["Si", 0.3334, 0.9988, 0.0551], ["Si", 0.1663, 0.1663, 0.0553], ["Si", 0.3336, 0.4997, 0.0559], ["Si", 0.4999, 0.8332, 0.0557], ["Si", 0.4994, 0.3326, 0.055], ["Si", 0.6663, 0.6673, 0.0547], ["Si", 0.8328, 0.9995, 0.0551], ["Si", 0.6674, 0.1669, 0.0546], ["Si", 0.833, 0.4994, 0.0551], ["Si", 0.0003, 0.834, 0.0545], ["Si", 1.0, 0.3335, 0.0551], ["C", 0.1667, 0.5, 0.0689], ["C", 0.3333, 0.8333, 0.0689], ["C", 0.1667, 1.0, 0.0689], ["C", 0.3333, 0.3333, 0.0689], ["C", 0.5, 0.6667, 0.0689], ["C", 0.5, 0.1667, 0.0689], ["C", 0.6667, 0.5, 0.0689], ["C", 0.8333, 0.8333, 0.0689], ["C", 0.6667, 1.0, 0.0689], ["C", 0.8333, 0.3333, 0.0689], ["C", 0.0, 0.6667, 0.0689], ["C", 0.0, 0.1667, 0.0689], ["Si", 0.1667, 0.5, 0.1105], ["Si", 0.3333, 0.8333, 0.1105], ["Si", 0.1667, 1.0, 0.1105], ["Si", 0.3333, 0.3333, 0.1105], ["Si", 0.5, 0.6667, 0.1105], ["Si", 0.5, 0.1667, 0.1105], ["Si", 0.6667, 0.5, 0.1105], ["Si", 0.8333, 0.8333, 0.1105], ["Si", 0.6667, 1.0, 0.1105], ["Si", 0.8333, 0.3333, 0.1105], ["Si", 0.0, 0.6667, 0.1105], ["Si", 0.0, 0.1667, 0.1105], ["C", 0.1667, 0.6667, 0.1243], ["C", 0.3333, 0.0, 0.1243], ["C", 0.1667, 0.1667, 0.1243], ["C", 0.3333, 0.5, 0.1243], ["C", 0.5, 0.8333, 0.1243], ["C", 0.5, 0.3333, 0.1243], ["C", 0.6667, 0.6667, 0.1243], ["C", 0.8333, 0.0, 0.1243], ["C", 0.6667, 0.1667, 0.1243], ["C", 0.8333, 0.5, 0.1243], ["C", 0.0, 0.8333, 0.1243], ["C", 0.0, 0.3333, 0.1243], ["Si", 0.1667, 0.6667, 0.1657], ["Si", 0.3333, 0.0, 0.1657], ["Si", 0.1667, 0.1667, 0.1657], ["Si", 0.3333, 0.5, 0.1657], ["Si", 0.5, 0.8333, 0.1657], ["Si", 0.5, 0.3333, 0.1657], ["Si", 0.6667, 0.6667, 0.1657], ["Si", 0.8333, 0.0, 0.1657], ["Si", 0.6667, 0.1667, 0.1657], ["Si", 0.8333, 0.5, 0.1657], ["Si", 0.0, 0.8333, 0.1657], ["Si", 0.0, 0.3333, 0.1657], ["C", 1.0, 0.5, 0.1794], ["C", 0.1667, 0.8333, 0.1794], ["C", 0.0, 0.0, 0.1794], ["C", 0.1667, 0.3333, 0.1794], ["C", 0.3333, 0.6667, 0.1794], ["C", 0.3333, 0.1667, 0.1794], ["C", 0.5, 0.5, 0.1794], ["C", 0.6667, 0.8333, 0.1794], ["C", 0.5, 1.0, 0.1794], ["C", 0.6667, 0.3333, 0.1794], ["C", 0.8333, 0.6667, 0.1794], ["C", 0.8333, 0.1667, 0.1794], ["Si", 1.0, 0.5, 0.221], ["Si", 0.1667, 0.8333, 0.221], ["Si", 0.0, 0.0, 0.221], ["Si", 0.1667, 0.3333, 0.221], ["Si", 0.3333, 0.6667, 0.221], ["Si", 0.3333, 0.1667, 0.221], ["Si", 0.5, 0.5, 0.221], ["Si", 0.6667, 0.8333, 0.221], ["Si", 0.5, 1.0, 0.221], ["Si", 0.6667, 0.3333, 0.221], ["Si", 0.8333, 0.6667, 0.221], ["Si", 0.8333, 0.1667, 0.221], ["C", 0.1667, 0.6667, 0.2348], ["C", 0.3333, 0.0, 0.2348], ["C", 0.1667, 0.1667, 0.2348], ["C", 0.3333, 0.5, 0.2348], ["C", 0.5, 0.8333, 0.2348], ["C", 0.5, 0.3333, 0.2348], ["C", 0.6667, 0.6667, 0.2348], ["C", 0.8333, 0.0, 0.2348], ["C", 0.6667, 0.1667, 0.2348], ["C", 0.8333, 0.5, 0.2348], ["C", 0.0, 0.8333, 0.2348], ["C", 0.0, 0.3333, 0.2348], ["H", 0.1667, 0.6667, 0.2583], ["H", 0.3333, 0.0, 0.2583], ["H", 0.1667, 0.1667, 0.2583], ["H", 0.3333, 0.5, 0.2583], ["H", 0.5, 0.8333, 0.2583], ["H", 0.5, 0.3333, 0.2583], ["H", 0.6667, 0.6667, 0.2583], ["H", 0.8333, 0.0, 0.2583], ["H", 0.6667, 0.1667, 0.2583], ["H", 0.8333, 0.5, 0.2583], ["H", 0.0, 0.8333, 0.2583], ["H", 0.0, 0.3333, 0.2583], ["O", 0.8209, 0.1795, 0.6388], ["O", 0.1036, 0.2375, 0.8712], ["O", 0.4152, 0.5809, 0.6918], ["B", 0.2203, 0.7457, 0.6516], ["O", 0.6389, 0.4407, 0.8615], ["O", 0.966, 0.6721, 0.885], ["Hf", 0.136, 0.8659, 0.7737], ["B", 0.4968, 0.9572, 0.8989], ["O", 0.5068, 0.8372, 0.69], ["B", 0.4087, 0.8682, 0.8106], ["Hf", 0.4867, 0.2034, 0.6666], ["O", 0.8234, 0.652, 0.9645], ["B", 0.778, 0.621, 0.9372], ["B", 0.3424, 0.3359, 0.8177], ["O", 0.5102, 0.9834, 0.9642], ["O", 0.4836, 0.3656, 0.6882], ["O", 0.4378, 0.7583, 0.8198], ["B", 0.6085, 0.3458, 0.9364], ["Hf", 0.1787, 0.7384, 0.8841], ["Hf", 0.2193, 0.5805, 0.8087], ["O", 0.3571, 0.0547, 0.6949], ["O", 0.3044, 0.6901, 0.7189], ["O", 0.1648, 0.6538, 0.9237], ["B", 0.1172, 0.2415, 0.9054], ["O", 0.0106, 0.9132, 0.7495], ["B", 0.8045, 0.9015, 0.8463], ["O", 0.1663, 0.7966, 0.9644], ["O", 0.0229, 0.5416, 0.8037], ["O", 0.6804, 0.8623, 0.639], ["O", 0.2315, 0.2121, 0.9121], ["O", 0.833, 0.3942, 0.7713], ["Hf", 0.2931, 0.0779, 0.9243], ["O", 0.5285, 0.2456, 0.7597], ["B", 0.2586, 0.4484, 0.7492], ["O", 0.3601, 0.9324, 0.905], ["O", 0.17, 0.8206, 0.6356], ["O", 0.5066, 0.2381, 0.9206], ["O", 0.2859, 0.8055, 0.7943], ["O", 0.5756, 0.9251, 0.9185], ["O", 0.3776, 0.4383, 0.7427], ["O", 0.6947, 0.7203, 0.7372], ["O", 0.5052, 0.0244, 0.6386], ["O", 0.7399, 0.6661, 0.6844], ["O", 0.6584, 0.3338, 0.9633], ["O", 0.1816, 0.4035, 0.9078], ["Hf", 0.5507, 0.5344, 0.7171], ["Hf", 0.7131, 0.3159, 0.7362], ["B", 0.2233, 0.751, 0.7098], ["O", 0.9515, 0.6553, 0.7677], ["O", 0.8012, 0.7963, 0.8633], ["O", 0.1408, 0.0471, 0.8569], ["Hf", 0.6473, 0.0068, 0.6684], ["O", 0.5171, 0.637, 0.8512], ["B", 0.1475, 0.9431, 0.8396], ["O", 0.3089, 0.1268, 0.9656], ["O", 1.0, 0.4937, 0.6352], ["O", 0.3364, 0.1792, 0.6373], ["O", 0.124, 0.3671, 0.7364], ["O", 0.215, 0.8749, 0.8512], ["O", 0.6664, 0.1968, 0.689], ["O", 0.1877, 0.7381, 0.6807], ["B", 0.3959, 0.2045, 0.7707], ["B", 0.0521, 0.1041, 0.8572], ["O", 0.1583, 0.3257, 0.6354], ["O", 0.7197, 0.4946, 0.7289], ["Hf", 0.3308, 0.4979, 0.9412], ["O", 0.9926, 0.0302, 0.9633], ["O", 0.5464, 0.9938, 0.8703], ["O", 0.4865, 0.491, 0.9644], ["O", 0.3015, 0.6894, 0.6387], ["B", 0.0471, 0.3713, 0.7132], ["O", 0.3704, 0.2777, 0.7943], ["Hf", 0.658, 0.6105, 0.882], ["O", 0.684, 0.8728, 0.8299], ["Hf", 0.1837, 0.0332, 0.7137], ["O", 0.2641, 0.4085, 0.8218], ["O", 0.9844, 0.1581, 0.9202], ["O", 0.0937, 0.3972, 0.6846], ["Hf", 0.8741, 0.7267, 0.7287], ["O", 0.8337, 0.6748, 0.6385], ["O", 0.4831, 0.0065, 0.8202], ["B", 0.409, 0.704, 0.6992], ["O", 0.6448, 0.8556, 0.9631], ["O", 0.8609, 0.1605, 0.9635], ["O", 0.096, 0.8886, 0.9113], ["O", 0.8283, 0.7329, 0.9162], ["O", 0.6678, 0.332, 0.6379], ["Hf", 0.2953, 0.4558, 0.8692], ["O", 0.3973, 0.3301, 0.8459], ["B", 0.5757, 0.9203, 0.9488], ["Hf", 0.2887, 0.3759, 0.6689], ["O", 0.9166, 0.0408, 0.8457], ["O", 0.2771, 0.0824, 0.7594], ["O", 0.3399, 0.6556, 0.966], ["O", 0.9973, 0.8717, 0.6948], ["O", 0.4596, 0.5426, 0.9017], ["B", 0.8016, 0.6059, 0.6659], ["O", 0.9067, 0.3477, 0.7155], ["O", 0.8481, 0.5223, 0.6776], ["O", 0.6819, 0.4912, 0.9241], ["O", 0.1804, 0.3429, 0.9658], ["O", 0.2651, 0.5364, 0.7716], ["B", 0.9693, 0.7746, 0.9034], ["O", 0.8169, 0.0153, 0.6876], ["O", 0.5124, 0.187, 0.8531], ["O", 0.0003, 0.0005, 0.6359], ["O", 0.4599, 0.4852, 0.6384], ["O", 0.0252, 0.534, 0.9652], ["O", 0.1913, 0.1974, 0.6941], ["B", 0.9324, 0.5277, 0.7807], ["Hf", 0.8612, 0.8867, 0.666], ["B", 0.5207, 0.3171, 0.8531], ["O", 0.2231, 0.5952, 0.8591], ["B", 0.9508, 0.1199, 0.9487], ["O", 0.0946, 0.9176, 0.8121], ["Hf", 0.8869, 0.3613, 0.667], ["B", 0.1229, 0.6619, 0.951], ["O", 0.1725, 0.8109, 0.7296], ["B", 0.5131, 0.0615, 0.8483], ["B", 0.5527, 0.7556, 0.8343]]}, "structure_after_r2scan": {"lattice_angstrom": [[9.228, 5.328, 0.0], [-9.228, 5.328, 0.0], [0.0, 0.0, 45.582]], "sites_fractional": [["Si", 0.0001, 0.4997, 0.5996], ["Si", 0.1659, 0.8323, 0.5999], ["Si", 0.0014, 0.0027, 0.6002], ["Si", 0.164, 0.3331, 0.6], ["Si", 0.3266, 0.6702, 0.6019], ["Si", 0.3324, 0.1703, 0.6012], ["Si", 0.4913, 0.4984, 0.6031], ["Si", 0.6674, 0.8376, 0.6022], ["Si", 0.4998, 0.0056, 0.602], ["Si", 0.666, 0.3349, 0.6017], ["Si", 0.8326, 0.6661, 0.6011], ["Si", 0.8319, 0.1701, 0.6016], ["C", 0.164, 0.6669, 0.5859], ["C", 0.3325, 0.0023, 0.5879], ["C", 0.1668, 0.1678, 0.5867], ["C", 0.3299, 0.5044, 0.5878], ["C", 0.4988, 0.8359, 0.5892], ["C", 0.4998, 0.3363, 0.5878], ["C", 0.6641, 0.6674, 0.5895], ["C", 0.8329, 0.003, 0.5878], ["C", 0.6658, 0.1686, 0.5874], ["C", 0.8321, 0.5009, 0.5876], ["C", 0.9987, 0.8331, 0.5876], ["C", 0.9974, 0.3321, 0.5867], ["Si", 0.1663, 0.6662, 0.5454], ["Si", 0.3336, 0.0007, 0.5462], ["Si", 0.167, 0.1668, 0.5457], ["Si", 0.3328, 0.5012, 0.5464], ["Si", 0.4998, 0.8336, 0.5467], ["Si", 0.5001, 0.3339, 0.5464], ["Si", 0.6658, 0.6664, 0.5469], ["Si", 0.8331, 0.0009, 0.5462], ["Si", 0.6664, 0.1669, 0.5462], ["Si", 0.8327, 0.5, 0.546], ["Si", 0.9997, 0.8329, 0.546], ["Si", 0.9992, 0.3325, 0.5457], ["C", 0.1667, 0.5, 0.5323], ["C", 0.3333, 0.8333, 0.5323], ["C", 0.1667, 1.0, 0.5323], ["C", 0.3333, 0.3333, 0.5323], ["C", 0.5, 0.6667, 0.5323], ["C", 0.5, 0.1667, 0.5323], ["C", 0.6667, 0.5, 0.5323], ["C", 0.8333, 0.8333, 0.5323], ["C", 0.6667, 1.0, 0.5323], ["C", 0.8333, 0.3333, 0.5323], ["C", 0.0, 0.6667, 0.5323], ["C", 0.0, 0.1667, 0.5323], ["Si", 0.1667, 0.5, 0.4907], ["Si", 0.3333, 0.8333, 0.4907], ["Si", 0.1667, 1.0, 0.4907], ["Si", 0.3333, 0.3333, 0.4907], ["Si", 0.5, 0.6667, 0.4907], ["Si", 0.5, 0.1667, 0.4907], ["Si", 0.6667, 0.5, 0.4907], ["Si", 0.8333, 0.8333, 0.4907], ["Si", 0.6667, 1.0, 0.4907], ["Si", 0.8333, 0.3333, 0.4907], ["Si", 0.0, 0.6667, 0.4907], ["Si", 0.0, 0.1667, 0.4907], ["C", 0.1667, 0.6667, 0.4769], ["C", 0.3333, 0.0, 0.4769], ["C", 0.1667, 0.1667, 0.4769], ["C", 0.3333, 0.5, 0.4769], ["C", 0.5, 0.8333, 0.4769], ["C", 0.5, 0.3333, 0.4769], ["C", 0.6667, 0.6667, 0.4769], ["C", 0.8333, 0.0, 0.4769], ["C", 0.6667, 0.1667, 0.4769], ["C", 0.8333, 0.5, 0.4769], ["C", 0.0, 0.8333, 0.4769], ["C", 0.0, 0.3333, 0.4769], ["Si", 0.1667, 0.6667, 0.4355], ["Si", 0.3333, 0.0, 0.4355], ["Si", 0.1667, 0.1667, 0.4355], ["Si", 0.3333, 0.5, 0.4355], ["Si", 0.5, 0.8333, 0.4355], ["Si", 0.5, 0.3333, 0.4355], ["Si", 0.6667, 0.6667, 0.4355], ["Si", 0.8333, 0.0, 0.4355], ["Si", 0.6667, 0.1667, 0.4355], ["Si", 0.8333, 0.5, 0.4355], ["Si", 0.0, 0.8333, 0.4355], ["Si", 0.0, 0.3333, 0.4355], ["C", 1.0, 0.5, 0.4218], ["C", 0.1667, 0.8333, 0.4218], ["C", 0.0, 0.0, 0.4218], ["C", 0.1667, 0.3333, 0.4218], ["C", 0.3333, 0.6667, 0.4218], ["C", 0.3333, 0.1667, 0.4218], ["C", 0.5, 0.5, 0.4218], ["C", 0.6667, 0.8333, 0.4218], ["C", 0.5, 1.0, 0.4218], ["C", 0.6667, 0.3333, 0.4218], ["C", 0.8333, 0.6667, 0.4218], ["C", 0.8333, 0.1667, 0.4218], ["Si", 1.0, 0.5, 0.3803], ["Si", 0.1667, 0.8333, 0.3803], ["Si", 0.0, 0.0, 0.3803], ["Si", 0.1667, 0.3333, 0.3803], ["Si", 0.3333, 0.6667, 0.3803], ["Si", 0.3333, 0.1667, 0.3803], ["Si", 0.5, 0.5, 0.3803], ["Si", 0.6667, 0.8333, 0.3803], ["Si", 0.5, 1.0, 0.3803], ["Si", 0.6667, 0.3333, 0.3803], ["Si", 0.8333, 0.6667, 0.3803], ["Si", 0.8333, 0.1667, 0.3803], ["C", 0.1667, 0.6667, 0.3664], ["C", 0.3333, 0.0, 0.3664], ["C", 0.1667, 0.1667, 0.3664], ["C", 0.3333, 0.5, 0.3664], ["C", 0.5, 0.8333, 0.3664], ["C", 0.5, 0.3333, 0.3664], ["C", 0.6667, 0.6667, 0.3664], ["C", 0.8333, 0.0, 0.3664], ["C", 0.6667, 0.1667, 0.3664], ["C", 0.8333, 0.5, 0.3664], ["C", 0.0, 0.8333, 0.3664], ["C", 0.0, 0.3333, 0.3664], ["H", 0.1667, 0.6667, 0.3429], ["H", 0.3333, 0.0, 0.3429], ["H", 0.1667, 0.1667, 0.3429], ["H", 0.3333, 0.5, 0.3429], ["H", 0.5, 0.8333, 0.3429], ["H", 0.5, 0.3333, 0.3429], ["H", 0.6667, 0.6667, 0.3429], ["H", 0.8333, 0.0, 0.3429], ["H", 0.6667, 0.1667, 0.3429], ["H", 0.8333, 0.5, 0.3429], ["H", 0.0, 0.8333, 0.3429], ["H", 0.0, 0.3333, 0.3429], ["Si", 0.0045, 0.5036, 0.0006], ["Si", 0.1684, 0.8267, 0.9999], ["Si", 0.9989, 0.0035, 0.9991], ["Si", 0.1703, 0.334, 0.001], ["Si", 0.3356, 0.6637, 0.0017], ["Si", 0.3296, 0.1592, 0.0003], ["Si", 0.4984, 0.4963, 1.0], ["Si", 0.6635, 0.8362, 0.9994], ["Si", 0.5022, 0.9963, 0.0001], ["Si", 0.6654, 0.3312, 0.9991], ["Si", 0.8321, 0.6637, 0.0003], ["Si", 0.8395, 0.1658, 0.999], ["C", 0.1694, 0.6652, 0.0153], ["C", 0.3345, 0.9953, 0.0134], ["C", 0.1663, 0.1648, 0.014], ["C", 0.3355, 0.4985, 0.0152], ["C", 0.4996, 0.8318, 0.0148], ["C", 0.4988, 0.3293, 0.0131], ["C", 0.6663, 0.6676, 0.0122], ["C", 0.8321, 0.9979, 0.0139], ["C", 0.6701, 0.1663, 0.012], ["C", 0.8331, 0.4979, 0.0133], ["C", 0.0013, 0.8339, 0.0116], ["C", 0.0015, 0.3342, 0.0132], ["Si", 0.1674, 0.6665, 0.0558], ["Si", 0.3335, 0.9986, 0.0551], ["Si", 0.1665, 0.1663, 0.0552], ["Si", 0.3337, 0.4996, 0.0558], ["Si", 0.4998, 0.833, 0.0556], ["Si", 0.4995, 0.3325, 0.0549], ["Si", 0.6663, 0.6672, 0.0547], ["Si", 0.8329, 0.9994, 0.0551], ["Si", 0.6677, 0.1667, 0.0546], ["Si", 0.8331, 0.4992, 0.055], ["Si", 0.0004, 0.8339, 0.0545], ["Si", 0.0001, 0.3335, 0.055], ["C", 0.1667, 0.5, 0.0689], ["C", 0.3333, 0.8333, 0.0689], ["C", 0.1667, 1.0, 0.0689], ["C", 0.3333, 0.3333, 0.0689], ["C", 0.5, 0.6667, 0.0689], ["C", 0.5, 0.1667, 0.0689], ["C", 0.6667, 0.5, 0.0689], ["C", 0.8333, 0.8333, 0.0689], ["C", 0.6667, 1.0, 0.0689], ["C", 0.8333, 0.3333, 0.0689], ["C", 0.0, 0.6667, 0.0689], ["C", 0.0, 0.1667, 0.0689], ["Si", 0.1667, 0.5, 0.1105], ["Si", 0.3333, 0.8333, 0.1105], ["Si", 0.1667, 1.0, 0.1105], ["Si", 0.3333, 0.3333, 0.1105], ["Si", 0.5, 0.6667, 0.1105], ["Si", 0.5, 0.1667, 0.1105], ["Si", 0.6667, 0.5, 0.1105], ["Si", 0.8333, 0.8333, 0.1105], ["Si", 0.6667, 1.0, 0.1105], ["Si", 0.8333, 0.3333, 0.1105], ["Si", 0.0, 0.6667, 0.1105], ["Si", 0.0, 0.1667, 0.1105], ["C", 0.1667, 0.6667, 0.1243], ["C", 0.3333, 0.0, 0.1243], ["C", 0.1667, 0.1667, 0.1243], ["C", 0.3333, 0.5, 0.1243], ["C", 0.5, 0.8333, 0.1243], ["C", 0.5, 0.3333, 0.1243], ["C", 0.6667, 0.6667, 0.1243], ["C", 0.8333, 0.0, 0.1243], ["C", 0.6667, 0.1667, 0.1243], ["C", 0.8333, 0.5, 0.1243], ["C", 0.0, 0.8333, 0.1243], ["C", 0.0, 0.3333, 0.1243], ["Si", 0.1667, 0.6667, 0.1657], ["Si", 0.3333, 0.0, 0.1657], ["Si", 0.1667, 0.1667, 0.1657], ["Si", 0.3333, 0.5, 0.1657], ["Si", 0.5, 0.8333, 0.1657], ["Si", 0.5, 0.3333, 0.1657], ["Si", 0.6667, 0.6667, 0.1657], ["Si", 0.8333, 0.0, 0.1657], ["Si", 0.6667, 0.1667, 0.1657], ["Si", 0.8333, 0.5, 0.1657], ["Si", 0.0, 0.8333, 0.1657], ["Si", 0.0, 0.3333, 0.1657], ["C", 1.0, 0.5, 0.1794], ["C", 0.1667, 0.8333, 0.1794], ["C", 0.0, 0.0, 0.1794], ["C", 0.1667, 0.3333, 0.1794], ["C", 0.3333, 0.6667, 0.1794], ["C", 0.3333, 0.1667, 0.1794], ["C", 0.5, 0.5, 0.1794], ["C", 0.6667, 0.8333, 0.1794], ["C", 0.5, 1.0, 0.1794], ["C", 0.6667, 0.3333, 0.1794], ["C", 0.8333, 0.6667, 0.1794], ["C", 0.8333, 0.1667, 0.1794], ["Si", 1.0, 0.5, 0.221], ["Si", 0.1667, 0.8333, 0.221], ["Si", 0.0, 0.0, 0.221], ["Si", 0.1667, 0.3333, 0.221], ["Si", 0.3333, 0.6667, 0.221], ["Si", 0.3333, 0.1667, 0.221], ["Si", 0.5, 0.5, 0.221], ["Si", 0.6667, 0.8333, 0.221], ["Si", 0.5, 1.0, 0.221], ["Si", 0.6667, 0.3333, 0.221], ["Si", 0.8333, 0.6667, 0.221], ["Si", 0.8333, 0.1667, 0.221], ["C", 0.1667, 0.6667, 0.2348], ["C", 0.3333, 0.0, 0.2348], ["C", 0.1667, 0.1667, 0.2348], ["C", 0.3333, 0.5, 0.2348], ["C", 0.5, 0.8333, 0.2348], ["C", 0.5, 0.3333, 0.2348], ["C", 0.6667, 0.6667, 0.2348], ["C", 0.8333, 0.0, 0.2348], ["C", 0.6667, 0.1667, 0.2348], ["C", 0.8333, 0.5, 0.2348], ["C", 0.0, 0.8333, 0.2348], ["C", 0.0, 0.3333, 0.2348], ["H", 0.1667, 0.6667, 0.2583], ["H", 0.3333, 0.0, 0.2583], ["H", 0.1667, 0.1667, 0.2583], ["H", 0.3333, 0.5, 0.2583], ["H", 0.5, 0.8333, 0.2583], ["H", 0.5, 0.3333, 0.2583], ["H", 0.6667, 0.6667, 0.2583], ["H", 0.8333, 0.0, 0.2583], ["H", 0.6667, 0.1667, 0.2583], ["H", 0.8333, 0.5, 0.2583], ["H", 0.0, 0.8333, 0.2583], ["H", 0.0, 0.3333, 0.2583], ["O", 0.8237, 0.1777, 0.6384], ["O", 0.1114, 0.2333, 0.8707], ["O", 0.4233, 0.5768, 0.6917], ["B", 0.2244, 0.7433, 0.6511], ["O", 0.6481, 0.4411, 0.8614], ["O", 0.9743, 0.6719, 0.8845], ["Hf", 0.1401, 0.8582, 0.7729], ["B", 0.5032, 0.9567, 0.8987], ["O", 0.5119, 0.8326, 0.6898], ["B", 0.4178, 0.8654, 0.8104], ["Hf", 0.4901, 0.1979, 0.6659], ["O", 0.8263, 0.6515, 0.9644], ["B", 0.7825, 0.6194, 0.9371], ["B", 0.3507, 0.3311, 0.8178], ["O", 0.5128, 0.9837, 0.9639], ["O", 0.488, 0.3605, 0.6875], ["O", 0.4492, 0.7565, 0.819], ["B", 0.6114, 0.3439, 0.9363], ["Hf", 0.1852, 0.7336, 0.8838], ["Hf", 0.2292, 0.578, 0.8083], ["O", 0.3609, 0.0487, 0.6943], ["O", 0.3097, 0.683, 0.7184], ["O", 0.1696, 0.6536, 0.9237], ["B", 0.122, 0.2388, 0.9052], ["O", 0.0139, 0.9024, 0.7487], ["B", 0.8143, 0.8968, 0.8461], ["O", 0.1698, 0.7979, 0.964], ["O", 0.033, 0.5364, 0.8023], ["O", 0.6834, 0.8595, 0.6386], ["O", 0.2363, 0.2087, 0.9118], ["O", 0.8388, 0.386, 0.7708], ["Hf", 0.2976, 0.0757, 0.9247], ["O", 0.5325, 0.2386, 0.7595], ["B", 0.2649, 0.444, 0.7489], ["O", 0.3654, 0.9302, 0.9043], ["O", 0.1721, 0.8174, 0.6355], ["O", 0.5108, 0.2369, 0.9201], ["O", 0.2962, 0.803, 0.7937], ["O", 0.5819, 0.9263, 0.9185], ["O", 0.3815, 0.4297, 0.7427], ["O", 0.7006, 0.7098, 0.737], ["O", 0.5085, 0.0217, 0.6384], ["O", 0.7412, 0.6593, 0.684], ["O", 0.66, 0.3312, 0.9632], ["O", 0.1865, 0.4005, 0.9072], ["Hf", 0.5545, 0.5252, 0.7168], ["Hf", 0.717, 0.3061, 0.7359], ["B", 0.2314, 0.7467, 0.7094], ["O", 0.9593, 0.6458, 0.766], ["O", 0.8107, 0.7918, 0.8631], ["O", 0.1547, 0.0476, 0.8551], ["Hf", 0.6517, 0.0025, 0.668], ["O", 0.5263, 0.635, 0.8508], ["B", 0.1549, 0.9373, 0.8389], ["O", 0.3121, 0.1283, 0.9654], ["O", 0.0035, 0.4911, 0.6349], ["O", 0.3395, 0.179, 0.6372], ["O", 0.1304, 0.3654, 0.7361], ["O", 0.222, 0.8693, 0.8508], ["O", 0.6707, 0.1932, 0.6886], ["O", 0.1949, 0.7356, 0.6804], ["B", 0.4005, 0.1976, 0.7708], ["B", 0.063, 0.101, 0.8566], ["O", 0.1606, 0.3236, 0.6352], ["O", 0.7232, 0.4831, 0.7279], ["Hf", 0.3326, 0.4971, 0.9413], ["O", 0.9939, 0.029, 0.9633], ["O", 0.553, 0.9923, 0.8701], ["O", 0.489, 0.4914, 0.9641], ["O", 0.3047, 0.6873, 0.6381], ["B", 0.0527, 0.3687, 0.7129], ["O", 0.3764, 0.2706, 0.7945], ["Hf", 0.6642, 0.6081, 0.8822], ["O", 0.6946, 0.8694, 0.8295], ["Hf", 0.1876, 0.0267, 0.713], ["O", 0.2737, 0.4048, 0.8215], ["O", 0.989, 0.1571, 0.9201], ["O", 0.0999, 0.3948, 0.6844], ["Hf", 0.878, 0.7159, 0.7275], ["O", 0.8363, 0.6723, 0.6381], ["O", 0.4924, 0.0039, 0.8198], ["B", 0.4159, 0.6989, 0.699], ["O", 0.6471, 0.8551, 0.9632], ["O", 0.8636, 0.1602, 0.9632], ["O", 0.1003, 0.8909, 0.9106], ["O", 0.8348, 0.7302, 0.9159], ["O", 0.6709, 0.3312, 0.6378], ["Hf", 0.3031, 0.4518, 0.869], ["O", 0.4069, 0.3277, 0.8461], ["B", 0.5793, 0.9206, 0.949], ["Hf", 0.2928, 0.3707, 0.6679], ["O", 0.9271, 0.0353, 0.8453], ["O", 0.281, 0.0757, 0.7594], ["O", 0.3404, 0.6549, 0.9657], ["O", 0.0011, 0.865, 0.694], ["O", 0.4649, 0.5418, 0.9015], ["B", 0.8055, 0.6025, 0.6654], ["O", 0.9119, 0.3438, 0.7153], ["O", 0.8571, 0.5235, 0.6774], ["O", 0.6866, 0.4892, 0.9239], ["O", 0.1819, 0.3423, 0.9654], ["O", 0.2742, 0.5349, 0.7711], ["B", 0.9759, 0.774, 0.9029], ["O", 0.8213, 0.0107, 0.6868], ["O", 0.5259, 0.1878, 0.8522], ["O", 0.0015, 0.9973, 0.6357], ["O", 0.4628, 0.4839, 0.638], ["O", 0.0277, 0.5351, 0.965], ["O", 0.1961, 0.1907, 0.6933], ["B", 0.9403, 0.5196, 0.7795], ["Hf", 0.864, 0.881, 0.6653], ["B", 0.5314, 0.3162, 0.8531], ["O", 0.2321, 0.5924, 0.8587], ["B", 0.9538, 0.1195, 0.9487], ["O", 0.0969, 0.9052, 0.8118], ["Hf", 0.8916, 0.359, 0.6664], ["B", 0.1273, 0.6625, 0.9512], ["O", 0.1824, 0.8077, 0.7293], ["B", 0.5225, 0.0604, 0.8478], ["B", 0.5626, 0.7533, 0.834]]}, "definitions": "The barrier for holes is the channel's valence edge less the insulator's, and that for electrons is the insulator's conduction edge less the channel's. By our own rule, the glass's valence edge passes over one filled level for every 20 anions, which in oxides usually puts it 0.2 to 0.7 eV under the highest, and with nitrogen can put it further. Its conduction edge passes over up to as many empty levels that are spread over fewer than ten atoms.", "run_times": ["r²SCAN and HSE06 on the channel's crystal (8 atoms): 8 s on 16 vCPUs (Intel Xeon).", "melt, quench and vibrations of the glass with PET-MAD, 6 runs (116 atoms): 936 to 1,379 s each on 4 vCPUs (Intel Xeon).", "r²SCAN relaxation of the glass in the DFT code, 6 runs (116 atoms): 225 to 926 s each on 16 vCPUs (AMD EPYC).", "levels of the glass in the DFT code, once with HSE06 and twice with dielectric-dependent PBE0, 6 runs (116 atoms): 407 to 708 s each on 16 vCPUs (AMD EPYC, Intel Xeon).", "melt and quench of the insulator on the channel with PET-MAD, 10 runs (288 atoms): 691 to 1,654 s each on 16 vCPUs (AMD EPYC, Intel Xeon).", "r²SCAN relaxation of the stack in the DFT code, 10 runs (384 atoms): 227 to 401 s each on 16 vCPUs (Intel Xeon)."]}